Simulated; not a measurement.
{"title": "Br₂ breaking the Si–Si back bond of (*Si)₂SiF₂, on Si(111), with one F on each top Si atom (after 1 F₂)", "sort": "cleavage of a back bond", "process": "chemical etching, by neutral molecules or atoms in a vacuum, with no ions, light or solvent", "equation": "(*Si)₂SiF₂ + Br₂(g) → (*Si)SiBrF₂ + *SiBr", "notation": "A star marks an atom that is bound to the rest of the solid, a dot a dangling bond, and (g) one molecule or atom in the gas.", "surface": "Si(111), with one F on each top Si atom. The surface had already been through (*Si)₃SiF + F₂(g) → (*Si)₂SiF₂ + *SiF. Each earlier step gave the lowest such product that a search found, whatever its barrier.", "molecules": ["Br₂, bromine"], "series": [{"series": "A molecule breaks one of a surface atom's bonds (the proton's relay: none; the surface: Si(111), with one F on each top Si atom; the site: 1; the bond: to *Si (a back bond); the atom's end groups: F₂; the atom's bonds to the solid: 2; the earlier steps: 1 × F₂)", "what_changes": "the etchant", "here": "Br₂"}, {"series": "A molecule breaks one of a surface atom's bonds (the etchant: Br₂; the proton's relay: none; the atom's end groups: F₂; the atom's bonds to the solid: 2; the earlier steps: 1 × F₂; the kind of bond: one to the solid)", "what_changes": "the surface and its site", "here": "Si(111), with one F on each top Si atom; site 1; (*Si)₂SiF₂; bond to *Si (a back bond)"}, {"series": "A molecule breaks one of a surface atom's bonds (the etchant: Br₂; the proton's relay: none; the surface: Si(111), with one F on each top Si atom; the site: 1; the atom's end groups at first: F; the kind of bond: one to the solid; the earlier steps' gas: F₂)", "what_changes": "the number of earlier steps on that atom", "here": "1, (*Si)₂SiF₂, bond to *Si (a back bond)"}], "method": {"slab": "The slab was cut from the bulk crystal, with 3 bilayers and an H-capped back. The lowest bilayer and its H are held. For this record DFT relaxed all but the 27 held atoms of the slab's 74 (Si₅₄H₉F₁₁), in a periodic cell of 11.53 by 11.53 Å at 120° (1.15 nm²) that is 27.5 Å high. The cell's sides and the held atoms' places were set beforehand, with our DFT code, another plane-wave PAW code.", "dft": "Plane-wave PAW DFT in VASP 6.6.1, with a cutoff of 500 eV, a 2×2 mesh of k-points shifted from Γ by 0.5 and 0.5 of a step, Gaussian smearing of 0.01 eV and a dipole correction. Each gas is one molecule in a box, at the same cutoff. The PAW datasets are VASP's Br_GW, F_GW_new, H_GW and Si, whose projectors are applied in real space on slabs. Structures were converged on r²SCAN+rVV10's own forces, to 0.03 eV/Å unless a doubt says otherwise, by our optimiser, in which a learned potential only chooses the next point. Each energy is then a single point from a fresh start, with its total moment held at a whole number. Where a closed shell on a slab had orbitals that polarise easily, or a narrow gap, a start with opposed moments was tried too, and a triplet if that won, if the gap was narrow or, in r²SCAN+rVV10, if one atom had filled and empty levels close together. A molecule with a small gap was tried at other total moments. Other methods began from r²SCAN+rVV10's moments, and on a slab kept an open shell's total. The lowest state is given, and that search can miss a lower one. The values in HSE06-D3(BJ), rev-vdW-DF2 and RPBE are such single points on r²SCAN+rVV10's structures, and not those methods' own minima or saddles. RPBE has no dispersion term, so can put a state that dispersion binds, as it does a large adsorbed molecule, far too high. Short launches in RPBE start each run, seed its spins, and print the charges of r²SCAN+rVV10's orbitals, which they then hold still. Their energies and forces, of which VASP can warn, aren't used. HSE06's exact exchange is on VASP's coarser grid (PRECFOCK = Fast), which by an estimate puts about 1% of such cases off by 0.02 to 0.05 eV, or over 10% of a small value.", "search": "Paths were searched with the potential PET-MAD (PET-MAD-S 1.6, learned from r²SCAN without spin), with D3(BJ) added. From 2 choices of reacting atoms it relaxed 95 poses with the bonds half made, tried to climb from 1 of them to saddles, and drove the bonds from 10 other starts, and found 4 paths, repeats included. 3 of the lowest paths were then tried in DFT. The record gives one that runs downhill from the gas if there is one, and otherwise the lowest, preferring those without side reactions. Each saddle has a negative curvature in DFT, and was followed down on both sides. A lower path, or another reaction altogether, may exist. Any barrier between the gas and the path's start wasn't searched for in DFT. Beside those counts, a second search from 21 new starts, with another learned potential, offered DFT two further paths. Paths that begin after some other reaction were refused. That was so for 1 of the first search's tries, so another reaction may come first. The lowest product was also sought by a second search, from new starts.", "clusters": "A value “on a cluster” is the slab's in HSE06-D3(BJ), plus the named method's less HSE06-D3(BJ)'s on H15Br2F3Si7, which is cut from each structure around the reacting atoms, with H on its 15 cut bonds. A gas is its own cluster. Those runs are PySCF's, all-electron and scalar-relativistic (X2C), with density fitting and no counterpoise correction. The functionals are in x2c-TZVPPall with added diffuse functions, and the VV10 and rVV10 terms are evaluated on densities that were converged without them. Whatever the cluster leaves out, such as most of a molecule's binding by dispersion, stays the hybrid's. As a test of the cut, the change from r²SCAN+rVV10 to HSE06-D3(BJ) in the barrier differs by 0.02 eV between cluster and slab, or 4% of that value. In six steps of deposition, ωB97M-V's values on a cluster lay a mean 0.07 eV (6%) from its values on the whole slab in our DFT code, mostly binding more, and 0.19 eV (25%) for one adsorption.", "zero_point_terms": "They are harmonic, from the vibrations of 11 atoms at and around the reacting bonds, with all the others held. DFT's are from central differences of 0.03 Å, which soften the turning of an X–H, so that a free H₂'s or HF's reads up to about 200i cm⁻¹. "}, "known_errors": ["Where 17 saddles from the same search were set against experiments, mostly for small molecules on silicon and metals, r²SCAN+rVV10's energy from the gas was off by 0.38 eV on average (70% of their mean size), and too low in 16. Against seven measured activation energies of eliminations from silanes, halodisilanes and germanes in the gas, r²SCAN+rVV10 with zero-point terms was off by 0.18 eV on average (8%), and missed our mark on the changes between like reactions (0.28 eV off, or about 100% of their mean size). On those molecules ωB97M-V (7%) and CCSD(T) (5%) met our marks. The highest step of one atom's removal didn't predict the measured activation energies of eight whole etches of Si and SiO₂, and missed our mark. Three of those, all by halogens or their atoms, had a stage for which no path to a stable product was found, and the other five were off by 0.8 eV on average (about 80%). These checks, and any counts of repeated searches, are from calculations in our DFT code, another code. The quickest 26 of 28 steps that were searched afresh in both codes had the same sort of outcome, though in one a search found only a part of the path. Their r²SCAN+rVV10 barriers and other energies differed by a mean 0.018 eV (under 2%), and by at most 0.05 eV but for two reaction energies (0.13 and 0.28 eV), whose searches probably found different products. The other 2 weren't compared.", "In a random 44 steps with a whole barrier, a harder search from another seed moved that by a mean 0.04 eV (3%), and lowered no highest saddle by over 0.05 eV, but in two it found only a barrier 0.3 or 0.5 eV (5 or 48%) higher. Of eight with a partial or stray path, it lowered one by 1.05 eV (75% of those barriers' mean). Of 11 with no barrier, it gave a saddle in one. ", "Energies are electronic ones, extrapolated to no smearing, with no zero-point, thermal or entropy terms and no spin–orbit coupling. They hold for this slab and coverage, and the slab's size wasn't varied for this case.", "A surface that earlier steps prepared may not be in its lowest form. "], "doubts": ["In this step both of the molecule's halves form new bonds. A step in which one atom is taken and the rest escapes as a radical wasn't searched, and may be easier.", "The full, ordered layer is an idealised ending.", "In the surface before the step F74 lies 1.7 Å under Si46, where it may not get directly from the gas.", "Some of these results are doubtful; see the notes after them."], "reacting_bonds": {"mechanism_searched": "The reacting Si atom gains Br, and the Si atom from which it parts gains Br.", "site_and_mechanism": "directly", "bonds_to_form": ["Si46–Br75", "Si43–Br76"], "bonds_to_break": ["Br75–Br76", "Si46–Si43"]}, "outcome": "Two saddles were found on the path.", "values": [{"quantity": "barrier", "definition": "The energy of saddle 1 less that of the path's start. It's the path's largest rise from a minimum to a later saddle.", "eV": {"r²SCAN+rVV10": 0.64, "HSE06-D3(BJ)": 0.88, "rev-vdW-DF2": 0.57, "RPBE": 0.93, "ωB97M-V on a cluster": 1.32}, "agreement": "The slab's 3 methods with dispersion span 0.31 eV, or 48% of r²SCAN+rVV10's value.", "zero_point_term_to_add_eV": {"r²SCAN+rVV10": -0.01}}, {"quantity": "saddle's energy from the gas", "definition": "The energy of saddle 1 less that of the reactants apart. It's negative where the saddle lies below the gas's level.", "eV": {"r²SCAN+rVV10": 0.42, "HSE06-D3(BJ)": 0.63, "rev-vdW-DF2": 0.36, "RPBE": 1.13, "ωB97M-V on a cluster": 1.11}, "agreement": "The slab's 3 methods with dispersion agree on the sign, and span 0.27 eV, or 64% of r²SCAN+rVV10's value. RPBE, without dispersion, has the same sign as r²SCAN+rVV10.", "zero_point_term_to_add_eV": {"r²SCAN+rVV10": 0.0}}, {"quantity": "reverse barrier", "definition": "The energy of saddle 1 less that of the path's end. It's the largest such rise on the way back from the path's end.", "eV": {"r²SCAN+rVV10": 1.62, "HSE06-D3(BJ)": 1.71, "rev-vdW-DF2": 1.4, "RPBE": 1.29, "ωB97M-V on a cluster": 2.27}, "agreement": "The slab's 3 methods with dispersion span 0.31 eV, or 19% of r²SCAN+rVV10's value.", "zero_point_term_to_add_eV": {"r²SCAN+rVV10": -0.02}}, {"quantity": "largest rise", "definition": "Each method's own largest rise from one state to a later one, between the reactants and the products, among the states that it calculated. In r²SCAN+rVV10 it's from the path's start to saddle 1.", "eV": {"r²SCAN+rVV10": 0.64, "HSE06-D3(BJ)": 0.88, "rev-vdW-DF2": 0.57, "RPBE": 1.13, "ωB97M-V on a cluster": 1.32}, "agreement": "The slab's 3 methods with dispersion span 0.31 eV, or 48% of r²SCAN+rVV10's value.", "zero_point_term_to_add_eV": {"r²SCAN+rVV10": -0.01}}, {"quantity": "adsorption energy", "definition": "The energy of the path's start less that of the reactants apart. It's negative where the gas binds, before it reacts. Only places near the reacting sites were searched.", "eV": {"r²SCAN+rVV10": -0.23, "HSE06-D3(BJ)": -0.24, "rev-vdW-DF2": -0.21, "RPBE": 0.2, "ωB97M-V on a cluster": -0.21}, "agreement": "The slab's 3 methods with dispersion agree on the sign, and span 0.03 eV, or 13% of r²SCAN+rVV10's value. RPBE, without dispersion, has the opposite sign to r²SCAN+rVV10.", "zero_point_term_to_add_eV": {"r²SCAN+rVV10": 0.01}}, {"quantity": "reaction energy", "definition": "The energy of the path's end less that of the reactants apart. It's negative where the step releases energy. The product is the minimum in which this path ends, and may not be the lowest.", "eV": {"r²SCAN+rVV10": -1.2, "HSE06-D3(BJ)": -1.08, "rev-vdW-DF2": -1.03, "RPBE": -0.16, "ωB97M-V on a cluster": -1.16}, "agreement": "The slab's 3 methods with dispersion agree on the sign, and span 0.17 eV, or 14% of r²SCAN+rVV10's value. RPBE, without dispersion, has the same sign as r²SCAN+rVV10.", "zero_point_term_to_add_eV": {"r²SCAN+rVV10": 0.02}}, {"quantity": "reaction energy to the lowest product found", "definition": "The same equation's energy, to the lowest product of a separate search over sites and conformers, which a learned potential proposed and DFT relaxed. No path to that product was calculated. This case's series take this value. Its route or site: directly. In it Si45 is bonded to Br76, Si48, Si54 and Si30; Si46 is bonded to F73, F64, Br75 and Si43; Br75 is bonded to Si46; Br76 is bonded to Si45. The lowest product also has Si46–F74 parted, which its energy includes.", "eV": {"r²SCAN+rVV10": -1.33, "HSE06-D3(BJ)": -1.2, "rev-vdW-DF2": -1.13, "RPBE": -0.18}, "agreement": "The slab's 3 methods with dispersion agree on the sign, and span 0.20 eV, or 15% of r²SCAN+rVV10's value. RPBE, without dispersion, has the same sign as r²SCAN+rVV10."}], "rate_constants": {"about": "log₁₀ of rates in s⁻¹ over one saddle at one site, by harmonic transition-state theory. Each takes its method's energies, and r²SCAN+rVV10's quantum vibrations of the atoms that the zero-point terms cover, with those under 50 cm⁻¹ raised to that. The spread is that of the methods with dispersion. It isn't the whole error, since tunnelling, other paths, anharmonic motion and the other atoms' entropy are left out. None is given where a barrier is too low for the theory, or from a molecule that the method binds by under 3kT. They haven't been checked against measurements, and aren't rates of growth or etching.", "tables": [{"of": "From the gas over saddle 1. It's for a free site and an ideal gas at 1 Torr, and holds while adsorbed molecules mostly desorb again. None is given where they would mostly fill the site.", "rates": [{"celsius": 25, "log10_per_second": {"r²SCAN+rVV10": -5.7, "HSE06-D3(BJ)": -9.3, "rev-vdW-DF2": -4.7, "RPBE": -17.7, "ωB97M-V on a cluster": -17.3}, "spread_in_decades": 12.6}, {"celsius": 250, "log10_per_second": {"r²SCAN+rVV10": -2.3, "HSE06-D3(BJ)": -4.4, "rev-vdW-DF2": -1.8, "RPBE": -9.2, "ωB97M-V on a cluster": -9.0}, "spread_in_decades": 7.2}, {"celsius": 600, "log10_per_second": {"r²SCAN+rVV10": -0.4, "HSE06-D3(BJ)": -1.6, "rev-vdW-DF2": 0.0, "RPBE": -4.5, "ωB97M-V on a cluster": -4.4}, "spread_in_decades": 4.4}]}, {"of": "From the path's start over saddle 1. The molecule can desorb instead, so this doesn't rank gases by how readily they react.", "rates": [{"celsius": 25, "log10_per_second": {"r²SCAN+rVV10": 1.4, "HSE06-D3(BJ)": -2.5, "rev-vdW-DF2": 2.7, "RPBE": null, "ωB97M-V on a cluster": -10.0}, "spread_in_decades": 12.7}, {"celsius": 250, "log10_per_second": {"r²SCAN+rVV10": 6.0, "HSE06-D3(BJ)": 3.8, "rev-vdW-DF2": 6.8, "RPBE": null, "ωB97M-V on a cluster": -0.5}, "spread_in_decades": 7.3}, {"celsius": 600, "log10_per_second": {"r²SCAN+rVV10": null, "HSE06-D3(BJ)": 7.2, "rev-vdW-DF2": null, "RPBE": null, "ωB97M-V on a cluster": null}}]}, {"of": "Backwards from the path's end over saddle 1.", "rates": [{"celsius": 25, "log10_per_second": {"r²SCAN+rVV10": -14.4, "HSE06-D3(BJ)": -15.9, "rev-vdW-DF2": -10.6, "RPBE": -8.8, "ωB97M-V on a cluster": -25.4}, "spread_in_decades": 14.8}, {"celsius": 250, "log10_per_second": {"r²SCAN+rVV10": -2.7, "HSE06-D3(BJ)": -3.5, "rev-vdW-DF2": -0.5, "RPBE": 0.5, "ωB97M-V on a cluster": -8.9}, "spread_in_decades": 8.4}, {"celsius": 600, "log10_per_second": {"r²SCAN+rVV10": 3.6, "HSE06-D3(BJ)": 3.1, "rev-vdW-DF2": 4.9, "RPBE": 5.5, "ωB97M-V on a cluster": -0.2}, "spread_in_decades": 5.1}]}]}, "states": {"about": "All of these are r²SCAN+rVV10's, unless a key names another method. An atom's number is its place in the cell, and a bonded neighbour is any atom within about 1.3 times the sum of the covalent radii, which at a saddle can be a mere contact. Energies count from the surface before the step, with any arriving gas far away. An imaginary wavenumber is from DFT's curvature along a direction that the optimiser's model gave, so its size is roughly a lower limit. A slab's gap and edges are those of the whole thin slab at its k-points, surface states and underside included, so they aren't the material's own. Those points omit Γ, so they can overstate even the slab's gap, and serve only to compare states. Where a molecule has no bound empty level, its LUMO is a state of its box. The dipole is the whole cell's, and is positive where its positive end is on top. Bader's charges are left out where their basins were doubtful, and on a slab with covalent bonds between like atoms, where their signs can mislead. Hirshfeld's are on another scale, and are usually several times smaller. ", "in_order": [{"state": "the surface before the step", "is": "a minimum", "lengths_Å": {"Si46–Si43": 2.36}, "bonded_neighbours_Å": {"Si43": "Si52 2.33, Si47 2.34, Si46 2.36, Si28 2.40", "Si46": "F64 1.60, F73 1.60, F74 2.25, Si43 2.36, Si45 2.36"}, "hirshfeld_charges_e": {"Si43": -0.02, "Si46": 0.32}, "gap_eV": {"r²SCAN+rVV10": 1.47, "HSE06-D3(BJ)": 1.9}, "band_edges_from_the_vacuum_eV": {"r²SCAN+rVV10": {"highest_filled": -6.98, "lowest_empty": -5.51}, "HSE06-D3(BJ)": {"highest_filled": -7.36, "lowest_empty": -5.45}}, "dipole_e_Å": -1.24}, {"state": "the arriving gas", "is": "a molecule of Br₂", "lengths_Å": {"Br75–Br76": 2.29}, "bonded_neighbours_Å": {"Br75": "Br76 2.29", "Br76": "Br75 2.29"}, "hirshfeld_charges_e": {"Br75": 0.0, "Br76": 0.0}, "homo_lumo_gap_eV": {"r²SCAN+rVV10": 2.64, "HSE06-D3(BJ)": 3.7}}, {"state": "the path's start", "is": "a minimum", "energy_eV": -0.23, "lengths_Å": {"Si46–Br75": 4.66, "Si43–Br76": 4.62, "Br75–Br76": 2.29, "Si46–Si43": 2.37}, "bonded_neighbours_Å": {"Si43": "Si52 2.34, Si47 2.34, Si46 2.37, Si28 2.41", "Si46": "F64 1.60, F73 1.60, F74 2.26, Si45 2.35, Si43 2.37", "Br75": "Br76 2.29", "Br76": "Br75 2.29"}, "hirshfeld_charges_e": {"Si43": -0.02, "Si46": 0.31, "Br75": 0.01, "Br76": 0.03}, "gap_eV": {"r²SCAN+rVV10": 1.47, "HSE06-D3(BJ)": 1.91}, "dipole_e_Å": -1.21}, {"state": "saddle 1", "is": "a saddle", "energy_eV": 0.42, "lengths_Å": {"Si46–Br75": 4.17, "Si43–Br76": 2.8, "Br75–Br76": 2.53, "Si46–Si43": 2.97}, "angles_deg": {"Br76–Br75–Si46": 30, "Si43–Si46–Br75": 95, "Br75–Br76–Si43": 170, "Si46–Si43–Br76": 48}, "bonded_neighbours_Å": {"Si43": "Si52 2.33, Si47 2.34, Si28 2.44, Br76 2.80", "Si46": "F64 1.59, F73 1.61, Br76 2.33, Si45 2.35", "Br75": "Br76 2.53", "Br76": "Si46 2.33, Si43 2.80, Br75 2.53"}, "hirshfeld_charges_e": {"Si43": 0.0, "Si46": 0.33, "Br75": -0.14, "Br76": 0.16}, "gap_eV": {"r²SCAN+rVV10": 1.36, "HSE06-D3(BJ)": 1.75}, "dipole_e_Å": -1.46}, {"state": "intermediate 1", "is": "a minimum", "energy_eV": 0.15, "lengths_Å": {"Si46–Br75": 3.32, "Si43–Br76": 2.63, "Br75–Br76": 2.72, "Si46–Si43": 3.76}, "other_bonds_since_the_reactants": "Si46–Br76 formed"}, {"state": "saddle 2", "is": "a saddle", "energy_eV": 0.15, "lengths_Å": {"Si46–Br75": 3.14, "Si43–Br76": 2.6, "Br75–Br76": 2.75, "Si46–Si43": 3.82}, "angles_deg": {"Br76–Br75–Si46": 45, "Si43–Si46–Br75": 100, "Br75–Br76–Si43": 180, "Si46–Si43–Br76": 35}, "bonded_neighbours_Å": {"Si43": "Si47 2.32, Si52 2.32, Si28 2.40, Br76 2.60", "Si46": "F64 1.57, F73 1.58, Br76 2.27, Si45 2.36", "Br75": "Br76 2.75", "Br76": "Si46 2.27, Si43 2.60, Br75 2.75"}, "hirshfeld_charges_e": {"Si43": 0.01, "Si46": 0.39, "Br75": -0.25, "Br76": 0.16}, "gap_eV": {"r²SCAN+rVV10": 1.09, "HSE06-D3(BJ)": 1.45}, "dipole_e_Å": -1.69}, {"state": "the path's end", "is": "a minimum", "energy_eV": -1.2, "lengths_Å": {"Si46–Br75": 2.19, "Si43–Br76": 2.29, "Br75–Br76": 3.39, "Si46–Si43": 4.46}, "bonded_neighbours_Å": {"Si43": "Br76 2.29, Si47 2.31, Si52 2.34, Si28 2.42", "Si46": "F73 1.59, F64 1.60, Br75 2.19, Si45 2.43", "Br75": "Si46 2.19", "Br76": "Si43 2.29"}, "hirshfeld_charges_e": {"Si43": 0.07, "Si46": 0.35, "Br75": -0.03, "Br76": 0.04}, "gap_eV": {"r²SCAN+rVV10": 1.41, "HSE06-D3(BJ)": 1.84}, "dipole_e_Å": -1.15, "other_bonds_since_the_reactants": "Si46–F74 parted"}]}, "structures": {"about": "Positions in Å of the reacting groups and the atoms that hold them, with the vacuum along +z. The minima and saddles are r²SCAN+rVV10's. The slab is periodic in its plane, so two bonded atoms may be printed a cell apart.", "the path's start": "Si28 1.95 5.52 11.53; Si43 1.78 5.48 13.94; Si45 3.68 2.08 13.88; Si46 3.21 4.02 15.14; Si47 1.79 7.74 14.56; Si52 -0.18 4.38 14.56; F64 2.33 3.52 16.37; F73 4.51 4.63 15.85; F74 4.48 4.75 13.41; Br75 5.18 5.65 19.03; Br76 3.36 6.68 18.12", "saddle 1": "Si28 1.98 5.53 11.57; Si43 1.85 5.55 14.01; Si45 3.63 2.04 13.86; Si46 3.54 3.66 15.56; Si47 1.74 7.84 14.49; Si52 -0.06 4.35 14.59; F64 2.61 2.98 16.65; F73 5.05 3.58 16.09; F74 4.58 4.68 13.73; Br75 4.22 6.33 18.70; Br76 3.25 5.81 16.41", "saddle 2": "Si28 1.97 5.53 11.51; Si43 1.76 5.56 13.89; Si45 3.70 2.04 14.00; Si46 3.98 3.27 16.00; Si47 1.77 7.81 14.48; Si52 -0.12 4.37 14.51; F64 3.50 2.27 17.10; F73 5.52 3.59 16.12; F74 4.50 4.66 13.74; Br75 4.16 4.96 18.64; Br76 2.93 5.27 16.20", "the path's end": "Si28 2.00 5.53 11.52; Si43 1.75 5.69 13.93; Si45 3.67 1.98 14.17; Si46 3.70 2.62 16.51; Si47 1.68 7.93 14.48; Si52 -0.05 4.35 14.55; F64 3.91 1.09 16.92; F73 5.07 3.36 16.82; F74 4.67 4.32 13.65; Br75 2.17 3.24 17.94; Br76 3.21 5.55 15.70"}, "notes_on_the_results": {"doubts": ["By the path's end, Si46–F74 parted too. The equation doesn't show that, and the energies include it.", "Another proposed path, which might be lower, came to nothing in DFT. A fragment took another site first."]}, "run_times": ["search for the lowest product with the learned potential PET-MAD and D3(BJ), 2 runs (74 to 76 atoms): 130 to 202 s each on 16 vCPUs (AMD EPYC).", "relaxations with the learned potential PET-MAD and D3(BJ) (74 atoms): 154 s on 8 vCPUs (AMD EPYC).", "search for the step's paths with the learned potential PET-MAD and D3(BJ) (76 atoms): 2,125 s on 16 vCPUs (AMD EPYC).", "starts for a second search with the learned potential PET-MAD and D3(BJ) (76 atoms): 227 s on 8 vCPUs (AMD EPYC).", "searches for saddles and their ends with a learned potential, and not DFT (76 atoms): 160 s on one shared H100.", "single points on a second search's paths with the learned potential PET-MAD and D3(BJ) (76 atoms): 38 s on 4 vCPUs (AMD EPYC).", "first guesses at the step's saddles with the learned potential PET-MAD and D3(BJ) (76 atoms): 243 s on 16 vCPUs (AMD EPYC).", "relaxations with a learned potential, and not DFT (76 atoms): 36 s on one shared H100.", "checks of the proposed structures with the learned potential PET-MAD and D3(BJ) (76 atoms): 17 s on 8 vCPUs (Intel Xeon).", "single points of a molecule or a capped cluster in HSE06-D3(BJ), ωB97M-V, r²SCAN+rVV10, in a triple-zeta basis, in PySCF, 5 runs (25 to 27 atoms): 227 to 332 s each on 16 vCPUs (AMD EPYC, Intel Xeon).", "single points of a molecule or a capped cluster in HSE06-D3(BJ), ωB97M-V, r²SCAN+rVV10, in a triple-zeta basis, in PySCF (2 atoms): 13 s on 8 vCPUs (Intel Xeon)."]}